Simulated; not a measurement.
{"formula": "GeSi3O8", "space_group": "P3_221", "property": "surface energy and band edges", "of": {"face": "(0 0 0 1)", "termination": "O, with 3 O at 0.15 Å beneath it as cut"}, "method": {"name": "r²SCAN on a slab", "program": "dft"}, "notes": ["The cut breaks 7.1 Si–O (1.62 Å) and 2.4 Ge–O (1.74 Å) bonds per nm², for the two new faces together.", "The slab is bare and stoichiometric. A learned potential (PET-OMat) chose its cut and starting positions, from which r²SCAN relaxed it.", "The remaining notes are on the crystal's structure and ground state.", "The gap in r²SCAN is typically 20 to 30% too narrow, by our tests."], "caution": "Some of these results are doubtful; see the notes after them.", "structure": {"cell": {"a": 9.877, "c": 5.465}, "sites": [["Ge", "3a", 0.2359, 0, "2/3"], ["Si", "3a", 0.7296, 0, "2/3"], ["Si", "6c", 0.232, 0.5026, 0.6811], ["O", "6c", 0.0582, 0.8527, 0.5585], ["O", "6c", 0.0658, 0.3701, 0.5717], ["O", "6c", 0.1408, 0.7072, 0.2306], ["O", "6c", 0.2095, 0.6407, 0.7957]], "relaxed_in": "r²SCAN", "starting_structure": "an ordered model of a disordered alloy, made by putting other elements into a structure from the Materials Project or the Crystallography Open Database and relaxing it with the learned potential PET-OMat", "slab": {"atoms": 72, "thickness_A": 10.9, "surface_cell": {"a": 9.88, "b": 9.88, "gamma": 120.0}}}, "values": {"surface_energy_J_per_m2": null, "ionisation_energy_eV": null, "electron_affinity_eV": null}, "ground_state": {"method": "r²SCAN", "program": "dft", "energy_above_hull_meV_per_atom": 22, "magnetic_order": "none"}, "notes_on_the_results": {"notes": ["More than 3.5 Å below the face, neighbouring atoms move 0.7 Å against each other as the slab relaxes, so it may no longer be a piece of this crystal. So its figures are unreliable, and none is given as a value."], "on_the_method": {"known_error": "None applies, since it gives no value."}}, "run_times": {"this_property": ["The learned potential PET-OMat, first guess at the structure, which DFT may not use (36 atoms): 10 s on 4 vCPUs (AMD EPYC).", "The learned potential PET-OMat, screening and relaxations of candidate slabs, 4 runs: from 3.4 min (at most 128 atoms, 1 face) to 11 min (at most 200 atoms, 6 faces) on 16 vCPUs, summing to 32 min.", "r²SCAN relaxation in a fixed cell, 5 runs (cell with vacuum): from 29 s (72 atoms, 6 k-points, 6 steps) to 96 s (180 atoms, 4 k-points, 7 steps) on 16 vCPUs (AMD EPYC), summing to 5.3 min.", "r²SCAN single point, 6 runs (cell with vacuum): from 17 s (72 atoms, 6 k-points) to 1.8 min (180 atoms, 9 k-points) on 16 vCPUs (AMD EPYC), summing to 4.5 min.", "r²SCAN single point, 3 runs (36 atoms): from 23 s (36 k-points) to 49 s (54 k-points) on 4 vCPUs (AMD EPYC), summing to 1.7 min.", "r²SCAN single point with band energies, 2 runs (cell with vacuum): 2.0 min (108 atoms, 12 k-points, bands at 18 k-points) and 3.5 min (180 atoms, 9 k-points, bands at 10 k-points) on 16 vCPUs (AMD EPYC).", "r²SCAN single point with band energies, 2 runs (36 atoms, bands at 1 k-point): 16 s (18 k-points) and 17 s (16 k-points) on 4 vCPUs (AMD EPYC).", "HSE06 single point with band energies (36 atoms, 16 k-points, bands at 1 k-point): 39 s on 16 vCPUs (AMD EPYC).", "HSE06 single point (72 atoms, 6 k-points, cell with vacuum): 20 min on 16 vCPUs (AMD EPYC).", "Together these used 18 vCPU-hours.", "These runs were for 3 cuts of its faces together."]}}